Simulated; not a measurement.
{"formula": "SrO2", "space_group": "Pnma", "property": "Seebeck coefficient against doping and temperature", "of": {"carriers": "electrons"}, "method": {"name": "Boltzmann equation at a constant relaxation time, on HSE06's bands with spin–orbit coupling, as our own script fitted them to its levels and r²SCAN's", "program": "The DFT code and BoltzTraP2 26.3.1", "known_error": "In our only tests with gaps over 1 eV in r²SCAN, on three oxides and TiCoSb, whose gaps reach 2.2 eV, it fell short of all 14 measured coefficients, typically by a third."}, "notes": ["BoltzTraP2 interpolated the bands from 365 k-points that symmetry leaves distinct, and misses further points near the edges by about 3 meV.", "Each mass is that of one parabolic band with as many electrons and the same conductivity or Seebeck coefficient.", "While one sign of carrier conducts, the coefficient depends on how the relaxation time changes with energy, and not on its length. The second set of values has scattering in proportion to the density of states, which in doped crystals missed measurements by more, nearly always falling short, and sometimes had the wrong sign.", "The highest power factor is sought among the dopings of 10¹⁷ to 10²¹ per cm³ that give the coefficient the carriers' own sign, and leave the Fermi level within 0.5 eV of the gap.", "Doping only moves the Fermi level in the static crystal's bands, which is crude at 10²¹ per cm³. Phonon drag and polarons are left out, and whether the crystal can be so doped or so heated isn't calculated.", "The remaining notes are on the crystal's structure and ground state.", "The crystal's structure is within 0.1 Å of space group Immm.", "The gap in r²SCAN is typically 20 to 30% too narrow, by our tests."], "caution": "Some of these results are doubtful; see the notes after them.", "values": {"net_doping_per_cm3": [1e+18, 1e+19, 1e+20, 1e+21], "seebeck_coefficient_microvolt_per_K": {"300 K": [-555, -358, -174, -56], "600 K": [-652, -455, -262, -99], "900 K": [-706, -508, -312, -131]}, "seebeck_coefficient_with_scattering_by_density_of_states_microvolt_per_K": {"300 K": [-501, -305, -127, -40], "600 K": [-596, -398, -208, -77], "900 K": [-656, -458, -265, -108]}, "seebeck_coefficient_by_axis_microvolt_per_K": {"a": {"300 K": [-554, -357, -173, -54], "600 K": [-651, -453, -260, -98], "900 K": [-704, -506, -310, -129]}, "b": {"300 K": [-538, -341, -155, -16], "600 K": [-612, -414, -219, -46], "900 K": [-652, -454, -257, -74]}, "c": {"300 K": [-557, -360, -176, -58], "600 K": [-656, -458, -265, -102], "900 K": [-709, -511, -315, -134]}}, "conductivity_over_relaxation_time_1e18_per_ohm_m_s": {"300 K": [0.043, 0.43, 4.2, 40], "600 K": [0.042, 0.42, 4.1, 39], "900 K": [0.04, 0.4, 4.0, 39]}, "conductivity_over_relaxation_time_by_axis_1e18_per_ohm_m_s": {"a": {"300 K": [0.039, 0.39, 3.9, 36], "600 K": [0.038, 0.38, 3.8, 35], "900 K": [0.037, 0.37, 3.6, 35]}, "b": {"300 K": [0.0065, 0.065, 0.61, 3.0], "600 K": [0.0051, 0.051, 0.48, 2.7], "900 K": [0.004, 0.039, 0.38, 2.4]}, "c": {"300 K": [0.082, 0.83, 8.3, 81], "600 K": [0.082, 0.82, 8.2, 80], "900 K": [0.081, 0.81, 8.1, 79]}}, "fermi_level_above_the_conduction_band_bottom_eV": {"300 K": [-0.1, -0.04, 0.04, 0.2], "600 K": [-0.26, -0.14, -0.01, 0.19], "900 K": [-0.44, -0.26, -0.07, 0.18]}, "conductivity_mass_in_electron_masses": {"300 K": [0.66, 0.66, 0.66, 0.71], "600 K": [0.68, 0.68, 0.68, 0.71], "900 K": [0.7, 0.7, 0.7, 0.73]}, "seebeck_mass_in_electron_masses": {"300 K": [1.6, 1.6, 1.6, 1.9], "600 K": [1.7, 1.7, 1.7, 1.8], "900 K": [1.7, 1.7, 1.7, 1.7]}, "highest_power_factor_over_relaxation_time_1e10_W_per_m_K2_s": {"300 K": 14, "600 K": 41, "900 K": 68}, "doping_at_that_power_factor_per_cm3": {"300 K": 3e+20, "600 K": 6e+20, "900 K": 8e+20}, "seebeck_coefficient_at_that_power_factor_microvolt_per_K": {"300 K": -103, "600 K": -132, "900 K": -151}, "gap_of_these_bands_eV": 4.25}, "structure": {"cell": {"a": 8.462, "b": 4.895, "c": 4.402}, "sites": [["Sr", "4c", 0.125, 0.25, 0.2428], ["O", "4c", 0.3706, 0.25, 0.5742], ["O", "4c", 0.3797, 0.25, 0.9137]], "relaxed_in": "r²SCAN", "starting_structure": "a calculated one from the Alexandria database"}, "ground_state": {"method": "r²SCAN", "program": "dft", "energy_above_hull_meV_per_atom": 23, "magnetic_order": "none"}, "notes_on_the_results": {"notes": ["The bands are r²SCAN's, corrected by a fit to HSE06's own levels at 50 k-points. Near the edges the fit misses a point that is left out of it by about 8 meV, on average.", "The bands have a gap of 4.25 eV, against a gap of 2.74 eV in r²SCAN with spin–orbit coupling.", "Within 0.3 eV of their bottom, the conduction bands have minima at the zone-boundary point k = (0, 0, 0.5) (one valley, shared by 2 bands). Here k is in the reciprocal axes of the conventional cell. Near the valence band's top the fit misses one of HSE06's own levels by 27 meV. Valleys with a barrier of under 15 meV between them count as one.", "The values without an axis are for grains of all orientations side by side. It can conduct under 5% as well along b as it does at best, so the coefficient there is of little use.", "The remaining notes are on the crystal's structure and ground state.", "The crystal's relaxation moved far from the starting structure.", "The crystal lies 23 meV per atom above another structure of this formula, one from OQMD in space group C2/c.", "Another structure of this formula, a measured one (COD 1010114) in space group I4/mmm, lies 13 meV per atom below the crystal."]}, "run_times": {"this_property": ["r²SCAN+SOC single point with band energies, 8 runs (12 atoms, 48 k-points): from 7 s (bands at 24 k-points) to 46 s (bands at 85 k-points) on 16 vCPUs (Intel Xeon), summing to 3.1 min.", "Gaussian-process model of a hybrid's correction to the bands, 3 runs: 1 to 2 s each on 4 vCPUs (AMD EPYC), summing to 5 s.", "HSE06+SOC single point with band energies, 2 runs (12 atoms, 24 k-points, light settings): 78 s (bands at 22 k-points) and 2.1 min (bands at 18 k-points) on 16 vCPUs (Intel Xeon).", "BoltzTraP2, band interpolation and Boltzmann transport (12 atoms, 12 bands, 365 irreducible k-points): 5 s on 4 vCPUs (AMD EPYC).", "BoltzTraP2, band interpolation and search for valleys (12 atoms, 12 bands, 365 irreducible k-points): 3 s on 4 vCPUs (AMD EPYC).", "Together these used 1.8 vCPU-hours."]}}